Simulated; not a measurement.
{"formula": "Cd2ZnAsI3", "space_group": "Pm", "property": "band gap", "method": {"name": "HSE06, without phonons or spin–orbit coupling, but for the values that name the coupling", "program": "dft", "known_error": "In our tests on 150 semiconductors to which it gave 1 to 4 eV, HSE06 missed the measured gap by 0.3 eV on average, and was up to about 1 eV too narrow in ionic ones."}, "notes": ["The change that spin–orbit coupling makes to the gap is from HSE06 made self-consistent with it."], "values": {"band_gap_eV": 1.86, "gap_type": "direct", "valence_top_at": "Γ", "conduction_bottom_at": "Γ", "least_direct_gap_eV": 1.86, "band_gap_with_spin_orbit_eV": 1.82, "least_direct_gap_with_spin_orbit_eV": 1.82}, "structure": {"cell": {"a": 7.144, "b": 4.454, "c": 7.758, "beta": 90.48}, "sites": [["Cd", "1a", 0, 0, 0], ["Cd", "1b", 0.0303, 0.5, 0.5796], ["Zn", "1a", 0.4702, 0, 0.7451], ["As", "1a", 0.1421, 0, 0.7009], ["I", "1a", 0.6106, 0, 0.0574], ["I", "1b", 0.1325, 0.5, 0.2112], ["I", "1b", 0.6151, 0.5, 0.5709]], "relaxed_in": "r²SCAN+rVV10", "starting_structure": "a calculated one, made by putting other elements into a structure from the Materials Project or the Crystallography Open Database and relaxing it with the learned potential PET-OMat"}, "ground_state": {"method": "r²SCAN+rVV10", "program": "dft", "energy_above_hull_meV_per_atom": 33, "band_gap_eV": 1.43, "band_gap_with_spin_orbit_eV": 1.39, "magnetic_order": "none"}, "run_times": {"this_property": ["HSE06 single point with band energies (7 atoms, 72 k-points, bands at 2 k-points): 54 s on 16 vCPUs (Intel Xeon).", "HSE06 single point (7 atoms, 18 k-points): 17 s on 16 vCPUs (Intel Xeon).", "HSE06+SOC single point (7 atoms, 18 k-points): 92 s on 16 vCPUs (Intel Xeon).", "Together these used 43 vCPU-minutes."]}}